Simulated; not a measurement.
{"formula": "LiErSn", "space_group": "P6_3mc", "property": "Bader charges", "method": {"name": "r²SCAN, with Bader's analysis of the density", "program": "our DFT code", "known_error": "In our tests on ten compounds of lanthanides with 4f in the core, our DFT code's charge on the lanthanide was 0.03 to 0.08 e higher than VASP's, and no other element's differed by more."}, "notes": ["A Bader charge is not an oxidation state: in a salt it's usually smaller, and in an alloy it also counts how the atoms share the space.", "Our own script averages the atoms' charges, and gives any maximum of the density on a bond between two like atoms of a non-metal or metalloid to those atoms.", "Electrons between the atoms, as in an electride, count as an atom's unless the density has a maximum there.", "The values leave out spin–orbit coupling.", "The remaining notes are on the crystal's structure and ground state.", "Er is calculated as trivalent, with its 4f electrons held in the core, so their moment and levels are left out. Its PAW file is pslibrary's, regenerated with an added f projector that was set by agreement with VASP.", "The ground state's values with spin–orbit coupling are our DFT code's without it, plus the changes that VASP finds in r²SCAN, since our DFT code can't add it with our PAW files that hold 4f electrons in the core."], "values": {"mean_charges_e": {"Li": 0.84, "Er": 1.46, "Sn": -2.3}, "mean_basin_volumes_Å3": {"Li": 3.6, "Er": 19.2, "Sn": 44.7}}, "structure": {"cell": {"a": 9.275, "c": 7.241}, "sites": [["Li", "2b", "1/3", "2/3", 0], ["Li", "6c", 0.1668, 0.8332, 0.3854], ["Er", "2a", 0, 0, 0.1755], ["Er", "6c", 0.4886, 0.5114, 0.6815], ["Sn", "2b", "1/3", "2/3", 0.417], ["Sn", "6c", 0.1667, 0.8333, 0.9445]], "relaxed_in": "r²SCAN", "starting_structure": "a calculated one from the Materials Project"}, "ground_state": {"method": "r²SCAN", "program": "our DFT code", "energy_above_hull_meV_per_atom": 0, "magnetic_order_without_4f_moments": "none"}, "run_times": {"this_property": ["Our DFT code, r²SCAN single point with Bader charges (24 atoms, 189 k-points): 27 s on 16 vCPUs (AMD EPYC)."]}}